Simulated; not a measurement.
{"formula": "Cu3Mo2O8(OH)2", "space_group": "P-1", "property": "orbital make-up of the electronic states", "method": {"name": "r²SCAN+U (U = 3 eV on Cu and 2.7 eV on Mo), with Löwdin's projections of the states", "program": "our DFT code", "known_error": "In our tests on eleven compounds of Cr to Ni, VASP's U, which acts on other orbitals than our DFT code's, gave the d states 1 to 9 points more of the valence edge, in one made the lowest empty state another band's, and moved the d states' centre up by up to 0.4 eV and the anion's p down by up to 0.6 in the five where those were compared, while another choice of orbitals often changes a share by 10 to 60% of itself."}, "notes": ["Our DFT code projects the states on free atoms' orbitals, made orthogonal by Löwdin's method, and our own script averages over energy, so counts and shares are approximate.", "A shell's centre is the mean energy of the middle 80% of its filled states, over all its element's atoms, and its marks are the means around their 10% and 90% points. Its count includes its share of the bonds, so a formally empty shell has one too.", "What a shell has below the lowest energy that is counted, as in the 2s bands of N, O and F, is left out, so its count can be short.", "Energies are from the valence-band top, and states are counted down to −12 eV. A shell may have gaps between its marks, so its centre is a mean and needn't be a level. Weight in a distant band can pull a mark far out, and the centre too.", "The U lowers the filled states of the shell that it acts on and raises the empty ones, so these figures depend on its size.", "The shares of the highest filled and the lowest empty state are means over any states that are degenerate with them. Those within 0.3 eV can differ, since a flatter band nearby can outweigh that state.", "The rest of the states lies in shells that aren't named, such as most elements' outer s, or in no orbital, as between the atoms. Most metals' empty p shells aren't projected on, so their neighbours' counts and shares take in part of that weight.", "The remaining notes are on the crystal's structure and ground state.", "In our tests on ten oxides and oxychlorides of divalent Cu, the gap in r²SCAN with a U missed measured ones by 0.4 eV on average, and was from 1.0 too narrow to 0.4 too wide.", "r²SCAN+U can choose the wrong magnetic order, or give one to a crystal that really has none."], "caution": "The crystal's structure or ground state is in some doubt; see the notes after the results.", "structure": {"cell": {"a": 5.377, "b": 5.595, "c": 7.577, "alpha": 103.56, "beta": 106.25, "gamma": 97.58}, "sites": [["Cu", "1a", 0, 0, 0], ["Cu", "2i", 0.2186, 0.5851, 0.1913], ["Mo", "2i", 0.3204, 0.7784, 0.692], ["O", "2i", 0.0374, 0.7893, 0.7715], ["O", "2i", 0.1101, 0.3192, 0.9397], ["O", "2i", 0.2232, 0.7619, 0.4472], ["O", "2i", 0.4345, 0.9516, 0.1724], ["O", "2i", 0.442, 0.5066, 0.7278], ["H", "2i", 0.2343, 0.3197, 0.8679]], "relaxed_in": "r²SCAN+U (U = 3 eV on Cu and 2.7 eV on Mo)", "starting_structure": "a measured one from the Crystallography Open Database"}, "values": {"filled_shells": {"Cu 3d": {"electrons_per_atom": 9.1, "centre_eV": -3.03, "lower_mark_eV": -5.3, "upper_mark_eV": -1.0}, "Mo 4d": {"electrons_per_atom": 3.4, "centre_eV": -3.92, "lower_mark_eV": -5.2, "upper_mark_eV": -2.1}, "O 2p": {"electrons_per_atom": 4.9, "centre_eV": -2.65, "lower_mark_eV": -5.5, "upper_mark_eV": -0.6}, "H 1s": {"electrons_per_atom": 0.3, "centre_eV": -6.3, "lower_mark_eV": -7.3, "upper_mark_eV": -2.8}}, "shares_within_0.3_eV_of_the_valence_band_top_percent": {"O 2p": 68, "Cu 3d": 27, "Mo 4d": 1, "the rest": 3}, "shares_within_0.3_eV_of_the_conduction_band_bottom_percent": {"Cu 3d": 71, "O 2p": 16, "Mo 4d": 5, "the rest": 7}, "shares_of_the_highest_filled_state_percent": {"O 2p": 76, "Cu 3d": 20, "Mo 4d": 1, "the rest": 3}, "shares_of_the_lowest_empty_state_percent": {"Cu 3d": 74, "O 2p": 13, "Mo 4d": 5, "the rest": 8}, "other_spins_edge_below_the_valence_band_top_eV": 0.0, "other_spins_edge_above_the_conduction_band_bottom_eV": 1.79, "top_and_bottom_have_opposite_spins": true}, "ground_state": {"method": "r²SCAN+U", "program": "our DFT code", "energy_above_hull_meV_per_atom": 0, "magnetic_order": "ferromagnetic", "kind_of_order_is_decided_in_this_method": false}, "notes_on_the_results": {"notes": ["The remaining notes are on the crystal's structure and ground state.", "The magnetic order is undecided, since the lowest states are too close to rank with confidence.", "The gap depends on the order: in r²SCAN+U and on the same k-points, another state, with opposed spins and no net moment, has a gap that is 0.07 eV wider.", "The electrons with a U may settle in several states, and this is the lowest that a search found in this cell."]}, "run_times": {"this_property": ["Our DFT code, r²SCAN+U single point with density of states (17 atoms, 100 k-points, 968-point k-mesh for the density of states, spin-polarised): 86 s on 16 vCPUs (AMD EPYC)."]}}